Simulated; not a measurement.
{"material": "bilayer CoC₄N₂H₄Cl₂", "family": "bilayers of layered halides, oxides and other crystals", "design": {"layer": "CoC4N2H4Cl2"}, "method": "The DFT code. r²SCAN+rVV10 with PAW at 500 eV (700 eV for the lattice) and 0.1 eV of Gaussian smearing, on two layers in about 14 Å or more of vacuum. The lattice and atoms are relaxed, and again with the layers pressed up to 1.2 Å closer, and the lower minimum is kept. Then one layer is moved in steps of 0.1 to 0.25 Å, and the planes of atoms are nudged. Band gaps are found on a k-mesh, where any spin–orbit shift is r²SCAN's, and any shift to HSE06 is interpolated from a mesh that may be coarser.", "check_against_measurements": {"summary": "The gap was compared with those of 43 bulk crystals (Crystallography Open Database), 36 of them with halogens outermost. On the 40 that gave a value it was 0.02 Å too wide on average, and 0.11 Å off in a change between two of them, against 1.0 Å for predicting none. Only three had gaps under 2 Å, which came out about 0.16 Å too narrow, and without them the error is 0.09 Å against 0.46. All but one had at most 8 atoms in a layer's cell, as only half of the list does. The comparison leaves out hydroxides, which are unchecked, and five layers with pnictogens outermost that had been compared earlier, one of which was 1.1 Å wider than its bulk crystal. The stiffnesses were compared with 13 crystals' each, nearly all from a bulk crystal's elastic constants or vibrations, which needn't be a bilayer's. A change in the shear stiffness was off by a factor of 2.3, against 2.7 for predicting none, and one in the normal stiffness by a factor of 2.6, which is no better than predicting none. Without that same pnictogen the factors are 1.5 and 1.9. The work of separation is unchecked.", "properties": {"gap between the layers": {"bar": "met", "least_change_taken_as_resolved": "0.35 Å"}}, "failed": {"normal stiffness": "an error in a change of 0.96 in the logarithm, against a bar of 0.25 and 0.88 for predicting no change"}}, "no_result": "The stack is not at a minimum: its energy falls as some of its planes move.", "run_times": ["r²SCAN+rVV10 single points, 103 runs (13 to 26 atoms): 9 to 471 s each on 16 vCPUs (AMD EPYC, Intel Xeon).", "a step, with no result: 117 s on 16 vCPUs (AMD EPYC).", "r²SCAN+rVV10 relaxation of the lattice in the DFT code, 2 runs (26 atoms): 577 to 720 s each on 16 vCPUs (AMD EPYC).", "r²SCAN+rVV10 relaxation, 3 runs (13 to 26 atoms): 37 to 360 s each on 16 vCPUs (AMD EPYC, Intel Xeon)."]}